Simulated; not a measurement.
{"formula": "Zr3Co2Rh", "space_group": "P4/mmm", "property": "Bader charges", "method": {"name": "r²SCAN, with Bader's analysis of the density", "program": "our DFT code", "known_error": "In our tests on over 100 crystals, our DFT code's and VASP's mean charges of an element differed by 0.01 e in the median, and by about 0.3 e at most, in perchlorates, where our DFT code's match a calculation with all the electrons."}, "notes": ["Sites are numbered by element in the order of the structure's list, and are given only where an element's atoms differ by 0.05 e or more.", "A Bader charge is not an oxidation state: in a salt it's usually smaller, and in an alloy it also counts how the atoms share the space.", "Our own script averages the atoms' charges, and gives any maximum of the density on a bond between two like atoms of a non-metal or metalloid to those atoms.", "Electrons between the atoms, as in an electride, count as an atom's unless the density has a maximum there.", "The remaining notes are on the crystal's structure and ground state.", "r²SCAN puts the magnetic metals Cr, Fe and Co too low in energy beside many of their compounds, so one that has been made can seem unstable, most of all where that element is among its competing phases.", "r²SCAN can give a metal moments that are too large, or that the real one lacks, and can choose the wrong order."], "structure": {"cell": {"a": 3.247, "c": 9.642}, "sites": [["Zr", "1a", 0, 0, 0], ["Zr", "2g", 0, 0, 0.3287], ["Co", "2h", 0.5, 0.5, 0.1675], ["Rh", "1d", 0.5, 0.5, 0.5]], "relaxed_in": "r²SCAN", "starting_structure": "a calculated one from the Alexandria database"}, "values": {"mean_charges_e": {"Zr": 1.42, "Co": -1.31, "Rh": -1.63}, "charges_of_unlike_sites_e": {"Zr1": 1.35, "Zr2": 1.45}, "mean_basin_volumes_Å3": {"Zr": 14.2, "Co": 18.6, "Rh": 21.8}}, "ground_state": {"method": "r²SCAN", "program": "our DFT code", "energy_above_hull_meV_per_atom": 17, "magnetic_order": "ferromagnetic"}, "run_times": {"this_property": ["Our DFT code, r²SCAN single point with Bader charges (6 atoms, 1,024 k-points, spin-polarised): 65 s on 4 vCPUs (AMD EPYC)."]}}